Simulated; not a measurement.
{"material": "amorphous SiO₂/largely crystalline HfO₂ with an oxide layer of Pm", "family": "dipole layers between amorphous silica and largely crystalline hafnia", "design": {"dopant": "Pm", "codopant": null, "share": 50}, "added_cations_1e14_per_cm2": {"Pm": 7.26}, "method": "Learned potentials made this structure. NEP89 quenched the two films, and PET-MAD relaxed them, and then, with every mass set to 25 u, melted the middle of the stack at 5000 K, held it at 3200 K for 4.5 ps, cooled it to 1400 K in 9 ps and then to 100 K, and relaxed it. r²SCAN in our DFT code at 500 eV (PAW, Γ point, dipole correction) then relaxed it for up to 12 steps, towards 0.12 eV/Å. Atoms tagged 0 stayed where the potentials put them, and those tagged 2 moved as one body. The undoped stacks' and crystalline oxides' values were calculated beforehand in our DFT code, with the same PAW files. A threshold shift is the vacuum step of a blank, which is the same stack with a layer of HfO₂, less this stack's. The learned potential is poor for open 4f shells, so it melted La in place of Pm, and only the DFT relaxation tells the two apart. There Pm is trivalent, with its 4f electrons held in the core, so their levels are left out of the gap.", "check_against_measurements": "This method missed its check: for six elements, differences between mean shifts were 0.32 V off, where 0.25 was allowed and predicting no change gives 0.44. That supports a large change's direction, and not its size. The other quantities are unchecked. No measured shift was compared for Pm.", "limits": "There is no silicon channel, gate metal or fixed charge, and the layer was put at the interface by hand. The potentials have no explicit long-range electrostatics. PET-MAD's energies favour large dipoles more than r²SCAN's do, so it probably exaggerates differences between layers. The slab's free faces can set its gap. The melt's height is fixed by an assumed volume for each oxide, which the added thickness mostly repeats.", "note": "This is one small glass. Its step scatters from glass to glass by 0.6 to 1.2 V, depending on the layer, so only the mean of many is a prediction. A state's shares are as our DFT code divides it among the atoms, and another division would give other shares.", "caution": "Some of these results are doubtful; see the notes after them.", "zero_of_the_shifts": "The blank only adds HfO₂ to HfO₂, which should shift nothing, yet its vacuum step lies 0.26 ± 0.05 V from that of the stack with no layer, for an unknown cause. So the zero of these shifts is unsure by about that much, and those from the blank were mostly more negative than the measured ones.", "threshold_shift_of_all_cells_V": {"mean": -0.532, "standard_error": 0.08, "cells": 127, "mean_from_the_stack_with_no_layer": -0.267}, "r2SCAN": {"vacuum_step_hafnia_less_silica_eV": -1.468, "slab_gap_eV": 4.217, "highest_filled_state_shares": {"O": 0.94, "Si": 0.01, "Hf": 0.0, "Pm": 0.04}, "lowest_empty_state_shares": {"O": 0.4, "Si": 0.0, "Hf": 0.6, "Pm": 0.0}, "threshold_shift_V": 0.086, "largest_force_left_eV_per_angstrom": 0.073, "dopants": {"Pm": {"effective_coordination_number": 5.07, "oxygen_bond_angstrom": 2.341, "share_of_its_oxygens_on_Si": 0.39, "share_of_its_oxygens_on_Hf": 0.57}}, "Si_O_Si_bridges": 40, "oxygens_on_one_Si": 16, "O_O_bonds": 0}, "structure_from_the_learned_potentials": {"cell_angstrom": [10.5, 10.5, 29.0], "elements": "O O O O O O O O Si O Si O O O Si O Si O O Si O Si O O Si Si Si O O O Si O O O Si O Si O O O Si O O O O O O O O Si Si Si Si O Si O O O O Si O O Si O Si O Si O O O Si Si Hf O O Hf Hf O O O O Hf O O O O O Hf O Hf O O O O Hf O O Hf O Hf O Hf O O O O O O Hf O O O O Hf Hf Hf O Hf O O Hf O O O Hf O Hf O O O Hf Hf O O Hf O Hf O O O Hf O Hf O O O Pm O Pm O Pm O O O Pm Pm O O O Pm Pm O Pm O", "tags": "00101010110110110010100000011110010101010110100010100010111100111010101121212222121221211112112121121212221122221211212211212212212211211112121111111111111111111111", "positions_angstrom": [[5.346, 7.885, 5.43], [6.791, 5.822, 5.83], [6.119, 10.232, 9.974], [0.037, 2.566, 6.646], [4.426, 7.428, 14.913], [3.437, 4.273, 8.064], [7.847, 6.175, 11.553], [1.665, 0.792, 5.677], [5.263, 7.844, 19.152], [6.866, 2.169, 10.054], [1.586, 2.216, 6.44], [6.901, 4.658, 9.322], [2.218, 0.447, 11.844], [2.336, 8.826, 7.176], [7.31, 0.678, 9.485], [2.002, 3.04, 10.15], [7.77, 0.373, 6.278], [4.191, 5.452, 5.806], [10.099, 2.621, 14.19], [1.474, 7.513, 7.652], [5.323, 4.097, 11.224], [8.383, 5.905, 6.1], [7.542, 0.557, 7.874], [5.347, 9.317, 7.626], [9.937, 8.491, 5.89], [5.214, 8.133, 8.74], [2.143, 9.734, 5.815], [3.454, 6.034, 11.078], [4.545, 4.69, 16.405], [3.916, 8.357, 9.701], [1.442, 9.575, 12.192], [5.153, 6.782, 7.825], [8.458, 3.424, 7.965], [6.856, 6.427, 14.921], [2.932, 2.97, 8.879], [3.152, 3.755, 12.616], [5.375, 6.476, 6.228], [8.067, 8.704, 11.612], [8.534, 5.994, 7.725], [5.241, 1.208, 13.146], [9.028, 3.075, 6.467], [9.202, 5.048, 14.549], [9.563, 4.919, 10.016], [8.937, 9.77, 5.979], [2.246, 8.24, 11.67], [9.098, 7.178, 5.353], [3.725, 9.862, 5.374], [1.899, 6.135, 6.872], [8.677, 0.41, 10.327], [8.52, 4.809, 8.835], [5.586, 6.768, 13.988], [2.922, 4.879, 6.634], [5.168, 9.394, 5.997], [10.449, 7.977, 7.344], [8.973, 10.024, 11.667], [0.84, 8.941, 5.11], [6.345, 7.646, 9.869], [1.296, 9.352, 13.78], [8.821, 0.233, 13.096], [4.14, 4.876, 12.021], [6.382, 10.398, 5.564], [2.355, 1.893, 7.826], [2.814, 7.389, 10.419], [4.538, 2.602, 9.352], [8.814, 3.615, 13.902], [8.192, 1.866, 5.77], [5.929, 3.473, 9.861], [2.261, 3.598, 5.842], [1.712, 7.176, 9.237], [8.988, 4.465, 5.615], [9.212, 5.305, 11.58], [6.994, 7.55, 11.358], [3.868, 2.574, 23.464], [7.544, 2.887, 14.587], [2.579, 4.327, 23.834], [5.383, 4.35, 18.209], [1.203, 4.326, 22.364], [0.08, 9.576, 22.068], [7.86, 6.069, 21.874], [7.855, 9.571, 21.873], [9.579, 7.442, 15.866], [3.865, 9.574, 23.465], [9.917, 4.669, 17.015], [5.334, 6.075, 22.067], [5.019, 7.824, 23.886], [6.562, 4.367, 20.159], [2.607, 9.574, 21.882], [8.36, 5.938, 16.17], [2.04, 5.902, 17.985], [0.007, 4.251, 18.884], [9.705, 9.9, 19.022], [7.825, 7.822, 23.826], [4.032, 0.732, 19.642], [8.252, 7.741, 18.31], [1.202, 7.827, 22.366], [9.993, 6.196, 19.258], [2.574, 0.824, 23.836], [2.746, 9.687, 19.85], [3.98, 4.446, 19.764], [3.87, 6.074, 23.462], [4.193, 2.629, 18.096], [6.454, 4.325, 22.359], [7.445, 0.148, 17.415], [10.265, 7.826, 23.89], [5.021, 4.324, 23.887], [2.577, 7.827, 23.838], [9.468, 2.3, 18.732], [1.532, 4.377, 20.261], [9.113, 9.574, 23.457], [2.61, 6.078, 21.881], [0.083, 2.576, 22.068], [5.329, 9.576, 22.069], [1.48, 0.876, 20.215], [9.115, 2.575, 23.458], [5.453, 0.939, 18.021], [0.357, 0.883, 18.374], [5.016, 0.825, 23.889], [2.944, 2.626, 19.688], [7.823, 0.827, 23.822], [10.264, 0.825, 23.886], [2.836, 6.138, 19.79], [4.713, 0.734, 16.222], [7.826, 4.327, 23.835], [3.969, 7.988, 20.113], [6.446, 0.826, 22.357], [7.857, 2.583, 21.874], [7.753, 9.547, 19.022], [0.086, 6.077, 22.073], [10.268, 4.323, 23.888], [0.208, 0.834, 16.38], [1.2, 0.826, 22.364], [9.115, 6.073, 23.46], [4.918, 5.38, 13.372], [1.516, 7.877, 20.146], [6.449, 7.826, 22.356], [6.637, 2.674, 18.037], [3.295, 6.346, 16.261], [7.261, 5.34, 17.857], [1.914, 9.929, 18.039], [2.608, 2.572, 21.882], [8.033, 6.038, 19.655], [5.331, 2.576, 22.069], [7.757, 2.664, 19.741], [9.01, 4.237, 20.173], [6.558, 7.625, 20.145], [4.718, 6.566, 18.288], [4.786, 2.739, 14.615], [2.067, 5.378, 15.061], [4.558, 0.744, 11.219], [6.879, 0.804, 20.064], [8.58, 0.805, 15.245], [0.029, 5.914, 12.218], [1.485, 2.725, 18.232], [2.493, 1.956, 14.656], [1.153, 3.365, 15.848], [0.612, 7.01, 14.154], [0.017, 9.551, 11.454], [5.915, 7.614, 12.6], [5.542, 9.244, 18.428], [1.256, 2.586, 12.247], [0.268, 7.879, 17.923], [2.002, 7.935, 16.126], [2.592, 10.232, 15.617], [8.859, 3.844, 12.273]]}, "structure_after_r2SCAN": {"cell_angstrom": [10.5, 10.5, 29.0], "elements": "O O O O O O O O Si O Si O O O Si O Si O O Si O Si O O Si Si Si O O O Si O O O Si O Si O O O Si O O O O O O O O Si Si Si Si O Si O O O O Si O O Si O Si O Si O O O Si Si Hf O O Hf Hf O O O O Hf O O O O O Hf O Hf O O O O Hf O O Hf O Hf O Hf O O O O O O Hf O O O O Hf Hf Hf O Hf O O Hf O O O Hf O Hf O O O Hf Hf O O Hf O Hf O O O Hf O Hf O O O Pm O Pm O Pm O O O Pm Pm O O O Pm Pm O Pm O", "tags": "00101010110110110010100000011110010101010110100010100010111100111010101121212222121221211112112121121212221122221211212211212212212211211112121111111111111111111111", "positions_angstrom": [[5.346, 7.885, 5.43], [6.791, 5.822, 5.83], [6.092, 10.311, 10.002], [0.037, 2.566, 6.646], [4.236, 7.617, 14.633], [3.437, 4.273, 8.064], [7.903, 6.375, 11.43], [1.665, 0.792, 5.677], [5.063, 8.167, 18.825], [6.876, 2.216, 10.043], [1.586, 2.216, 6.44], [6.909, 4.687, 9.322], [2.259, 0.524, 11.734], [2.336, 8.826, 7.176], [7.291, 0.721, 9.472], [2.069, 3.017, 10.193], [7.77, 0.373, 6.278], [4.191, 5.452, 5.806], [10.094, 3.031, 14.077], [1.474, 7.513, 7.652], [5.265, 4.13, 11.162], [8.383, 5.905, 6.1], [7.542, 0.557, 7.874], [5.347, 9.317, 7.626], [9.937, 8.491, 5.89], [5.214, 8.133, 8.74], [2.143, 9.734, 5.815], [3.431, 6.075, 11.026], [4.274, 4.909, 16.15], [3.922, 8.368, 9.686], [1.459, 9.665, 12.07], [5.153, 6.782, 7.825], [8.458, 3.424, 7.965], [6.709, 6.801, 14.855], [2.932, 2.97, 8.879], [3.138, 3.886, 12.637], [5.375, 6.476, 6.228], [8.045, 8.899, 11.694], [8.534, 5.994, 7.725], [5.157, 1.423, 12.991], [9.028, 3.075, 6.467], [8.975, 5.449, 14.288], [9.627, 5.025, 9.933], [8.937, 9.77, 5.979], [2.256, 8.306, 11.641], [9.098, 7.178, 5.353], [3.725, 9.862, 5.374], [1.899, 6.135, 6.872], [8.7, 0.471, 10.231], [8.52, 4.809, 8.835], [5.482, 6.965, 13.831], [2.922, 4.879, 6.634], [5.168, 9.394, 5.997], [10.449, 7.977, 7.344], [9.036, 10.159, 11.591], [0.84, 8.941, 5.11], [6.428, 7.772, 9.785], [1.238, 9.515, 13.658], [9.015, 0.492, 12.961], [4.134, 4.956, 11.968], [6.382, 10.398, 5.564], [2.355, 1.893, 7.826], [2.798, 7.43, 10.397], [4.559, 2.596, 9.304], [8.756, 3.942, 13.747], [8.192, 1.866, 5.77], [5.932, 3.502, 9.839], [2.261, 3.598, 5.842], [1.692, 7.201, 9.235], [8.988, 4.465, 5.615], [9.266, 5.504, 11.465], [7.026, 7.727, 11.292], [3.646, 2.91, 23.165], [7.52, 3.138, 14.417], [2.357, 4.663, 23.535], [5.178, 4.66, 17.925], [0.98, 4.662, 22.065], [-0.142, 9.912, 21.768], [7.638, 6.405, 21.574], [7.633, 9.907, 21.574], [9.536, 7.728, 15.694], [3.643, 9.91, 23.165], [9.747, 4.81, 16.677], [5.111, 6.411, 21.767], [4.797, 8.16, 23.586], [6.342, 4.684, 19.881], [2.384, 9.91, 21.582], [8.246, 6.281, 15.998], [1.783, 6.189, 17.729], [-0.195, 4.57, 18.575], [9.533, 10.161, 18.666], [7.602, 8.159, 23.526], [3.84, 1.037, 19.391], [8.032, 8.04, 17.94], [0.98, 8.163, 22.066], [9.765, 6.507, 18.856], [2.352, 1.16, 23.536], [2.56, 10.01, 19.569], [3.766, 4.786, 19.478], [3.648, 6.41, 23.163], [4.014, 2.932, 17.88], [6.232, 4.662, 22.06], [7.279, 0.477, 17.022], [10.043, 8.163, 23.59], [4.799, 4.661, 23.587], [2.354, 8.163, 23.538], [9.288, 2.582, 18.512], [1.317, 4.694, 19.975], [8.891, 9.91, 23.157], [2.388, 6.414, 21.581], [-0.139, 2.913, 21.769], [5.107, 9.913, 21.77], [1.272, 1.199, 19.926], [8.893, 2.912, 23.158], [5.244, 1.254, 17.756], [0.164, 1.192, 18.111], [4.794, 1.162, 23.589], [2.741, 2.962, 19.42], [7.601, 1.163, 23.522], [10.041, 1.161, 23.586], [2.612, 6.46, 19.499], [4.395, 1.027, 16.013], [7.604, 4.664, 23.535], [3.773, 8.314, 19.791], [6.224, 1.162, 22.057], [7.635, 2.919, 21.574], [7.569, 9.862, 18.604], [-0.136, 6.413, 21.774], [10.046, 4.66, 23.588], [0.094, 1.122, 16.116], [0.978, 1.162, 22.064], [8.893, 6.409, 23.16], [4.964, 5.493, 13.274], [1.303, 8.203, 19.848], [6.227, 8.162, 22.056], [6.441, 2.988, 17.739], [3.111, 6.646, 16.015], [7.069, 5.622, 17.603], [1.719, 10.231, 17.768], [2.386, 2.908, 21.583], [7.82, 6.358, 19.357], [5.108, 2.913, 21.769], [7.554, 2.992, 19.44], [8.8, 4.58, 19.864], [6.348, 7.944, 19.826], [4.517, 6.886, 17.96], [4.583, 2.882, 14.423], [1.836, 5.679, 14.853], [4.511, 0.885, 11.078], [6.698, 1.107, 19.714], [8.542, 1.182, 15.011], [0.063, 6.146, 12.096], [1.312, 3.04, 17.938], [2.305, 2.168, 14.434], [1.103, 3.694, 15.672], [0.463, 7.27, 14.004], [0.042, 9.6, 11.315], [5.855, 7.756, 12.439], [5.351, 9.562, 18.092], [1.312, 2.608, 12.299], [0.137, 8.223, 17.674], [1.867, 8.241, 15.973], [2.303, 10.534, 15.46], [8.832, 4.055, 12.123]]}, "notes_on_the_results": {"known_limit": "Where our DFT code holds a lanthanide's 4f shell in the core, it uses pslibrary's PAW files with an added f projector. That projector was set by agreement with VASP, so a repeat in VASP isn't wholly independent. "}, "run_times": ["melt and quench of 2 cells with the learned potential PET-MAD, 64 runs (164 atoms): 2,072 to 5,028 s each on 4 vCPUs (AMD EPYC, Intel Xeon).", "r²SCAN relaxation in our DFT code, 128 runs (164 atoms): 156 to 1,005 s each on 16 vCPUs (AMD EPYC, Intel Xeon).", "HSE06 single point in our DFT code, 4 runs (164 atoms): 430 to 716 s each on 16 vCPUs (AMD EPYC, Intel Xeon)."]}